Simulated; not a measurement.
{"formula": "Nd2MgGe2", "space_group": "P4/mbm", "property": "band gap", "method": {"name": "HSE06, without phonons or spin–orbit coupling", "program": "our DFT code", "known_error": "In our tests HSE06 closed several narrow gaps, of up to 0.3 eV, and an optical one of 0.75 eV. A zero can also be false where the real crystal has a lower symmetry."}, "notes": ["The remaining notes are on the crystal's structure and ground state.", "Nd is calculated as trivalent, with its 4f electrons held in the core, so their moment and levels are left out. Its PAW file is pslibrary's, regenerated with an added f projector that was set by agreement with VASP."], "structure": {"cell": {"a": 7.465, "c": 4.392}, "sites": [["Nd", "4g", 0.179, 0.679, 0], ["Mg", "2b", 0, 0, 0.5], ["Ge", "4h", 0.3802, 0.8802, 0.5]], "relaxed_in": "r²SCAN", "starting_structure": "a calculated one from the Materials Project"}, "values": {"band_gap_eV": 0.0}, "ground_state": {"method": "r²SCAN", "program": "our DFT code", "energy_above_hull_meV_per_atom": 0, "band_gap_eV": 0.0, "magnetic_order_without_4f_moments": "none"}, "run_times": {"this_property": ["Our DFT code, HSE06 single point with band energies (10 atoms, 64 k-points, bands at 4 k-points): 2.2 min on 16 vCPUs (AMD EPYC)."]}}